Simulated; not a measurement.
{"formula": "Sr2RuIrO6", "space_group": "R-3", "property": "electronic permittivity and Born charges", "method": {"name": "HSE06 perturbation theory, with the ions held, on the structure from r²SCAN, in its magnetic order", "program": "dft", "known_error": "In our tests of HSE06 on 15 magnetic insulators, beside four in which it gave no value or didn't finish, the electronic permittivity was typically 6% from the measured one, and no crystal's mean error was much over 10%, except in two compounds of Eu, whose values were 20 and 51% too high, but no tested crystal had a moment on a 4d or 5d metal."}, "notes": ["The indices and the reflectance, at normal incidence, hold well below the gap and above the vibrations, and the polarisability is by Clausius and Mossotti's relation. A single permittivity is a mean over directions, and the single index and the reflectance follow from the mean electronic permittivity. The principal indices are listed lowest first, and the birefringence is their spread.", "Tensors have x along a and y in the plane of a and b, and a Born tensor is that of the atom at its site's listed position, with a row for each direction of the field.", "The structure's stability wasn't tested in HSE06.", "The remaining notes are on the crystal's structure and ground state.", "The magnetic orders were compared without spin–orbit coupling, which is strong on Ru and Ir, and can change which is lowest.", "r²SCAN can choose the wrong magnetic order, or give one to a crystal that really has none."], "caution": "Some of these results are doubtful; see the notes after them.", "values": {"electronic_permittivity": 14.5, "refractive_index": 3.81, "principal_refractive_indices": [3.737, 3.85, 3.85], "birefringence": 0.113, "reflectance_below_the_gap": 0.342, "electronic_polarisability_Å3_per_formula_unit": 23.9, "electronic_permittivity_tensor": [[14.8, 0, 0], [0, 14.8, 0], [0, 0, 14.0]], "born_charges_e": [{"site": "Sr", "mean": 2.62, "tensor": [[2.64, 0.1, 0], [-0.1, 2.64, 0], [0, 0, 2.58]]}, {"site": "Ru", "mean": 11.02, "tensor": [[11.11, 2.88, 0], [-2.88, 11.11, 0], [0, 0, 10.84]]}, {"site": "Ir", "mean": 0.69, "tensor": [[0.77, 0.98, 0], [-0.98, 0.77, 0], [0, 0, 0.53]]}, {"site": "O", "mean": -2.83, "tensor": [[-3.04, -1.97, 1.69], [-0.62, -2.68, 0.86], [1.32, 1.64, -2.76]]}]}, "structure": {"cell": {"a": 5.638, "c": 13.304}, "sites": [["Sr", "6c", 0, 0, 0.2506], ["Ru", "3a", 0, 0, 0], ["Ir", "3b", 0, 0, 0.5], ["O", "18f", 0.0054, 0.4385, 0.7496]], "relaxed_in": "r²SCAN", "starting_structure": "a calculated one from the Alexandria database"}, "ground_state": {"method": "r²SCAN", "program": "dft", "energy_above_hull_meV_per_atom": 26, "magnetic_order": "ferromagnetic"}, "notes_on_the_results": {"notes": ["Where the gap without exact exchange is narrow or closed, as it is here, HSE06's electronic permittivity can be far off.", "Spin–orbit coupling closes the gap in r²SCAN, so these values, which leave it out, may be far off.", "The remaining notes are on the crystal's structure and ground state.", "Without a U, the gap in r²SCAN of a compound with moments on an open d shell can be several times too narrow."]}, "run_times": {"this_property": ["HSE06 single point (10 atoms, 4×4×4 k-mesh, spin-polarised): 37 s on 16 vCPUs (AMD EPYC).", "HSE06 DFPT permittivity and Born charges with their ground state (10 atoms, 4×4×4 k-mesh, 10×10×10 k-mesh for the field's response in a reduced basis, 12×12×12 k-mesh for the sum of the electric susceptibility, 3×3×3 k-mesh for the exact exchange in that response, spin-polarised): 33 min on 32 vCPUs (Intel Xeon).", "Together these used 18 vCPU-hours."]}}